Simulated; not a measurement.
{"formula": "Sc4Mg5Zr4", "space_group": "I4/m", "property": "electric field gradients and quadrupole couplings", "method": {"name": "r²SCAN", "program": "dft", "known_error": "In our tests on 74 crystals, none a known magnet or with a U, 83 quadrupole couplings lay typically 10% from the measured ones, but small ones can be far off, and in four salts with nearly degenerate d orbitals Fe's Mössbauer splittings were mostly 1.6 to 3 times too large."}, "notes": ["The gradients are for atoms at rest. Vzz is the tensor's principal value of largest size. A coupling is the size of eQVzz/h, for the isotope's tabulated quadrupole moment Q (Stone, IAEA, INDC(NDS)-0833, 2021). A site's number counts its element's sites in the structure's order.", "The gradients are those of the magnetic state, whose order, uneven filling of the orbitals or slight distortion can give a site a gradient or an asymmetry that the structure's symmetry forbids. Where it makes a site's atoms differ, the largest is given. An NQR line leaves out the hyperfine field of that order, which would split it.", "The remaining notes are on the crystal's structure and ground state.", "r²SCAN can give a metal moments that are too large, or that the real one lacks, and can choose the wrong order."], "caution": "Some of these results are doubtful; see the notes after them.", "structure": {"cell": {"a": 13.531, "c": 3.336}, "sites": [["Sc", "8h", 0.1467, 0.248, 0], ["Mg", "2a", 0, 0, 0], ["Mg", "8h", 0.3209, 0.4517, 0], ["Zr", "8h", 0.0503, 0.6249, 0]], "relaxed_in": "r²SCAN", "starting_structure": "a calculated one from the Alexandria database"}, "values": {"sites": {"Sc": {"Vzz_1e21_V_per_m2": 1.0, "asymmetry": 0.97, "isotope": "45Sc", "quadrupole_coupling_size_MHz": 5.35, "highest_NQR_line_MHz": 1.03}, "Mg1": {"Vzz_1e21_V_per_m2": 0.18, "asymmetry": 0.0, "isotope": "25Mg", "quadrupole_coupling_size_MHz": 0.879, "highest_NQR_line_MHz": 0.264}, "Mg2": {"Vzz_1e21_V_per_m2": 0.27, "asymmetry": 0.79, "isotope": "25Mg", "quadrupole_coupling_size_MHz": 1.31, "highest_NQR_line_MHz": 0.358}, "Zr": {"Vzz_1e21_V_per_m2": 4.76, "asymmetry": 0.71, "isotope": "91Zr", "quadrupole_coupling_size_MHz": 20.3, "highest_NQR_line_MHz": 5.62}}}, "ground_state": {"method": "r²SCAN", "program": "dft", "energy_above_hull_meV_per_atom": 67, "magnetic_order": "ferromagnetic", "kind_of_order_is_decided_in_this_method": false}, "notes_on_the_results": {"notes": ["At Mg1, Mg2 and Zr, a coarser mesh of k-points may change the gradient by up to a quarter, or by 0.04 × 10²¹ V/m² where it is small.", "Where the asymmetry is near 1, Vzz's sign and axis say little.", "The remaining notes are on the crystal's structure and ground state.", "The magnetic order is undecided, since the lowest states are too close to rank with confidence."]}, "run_times": {"this_property": ["r²SCAN single point with electric field gradients, 2 runs (13 atoms, spin-polarised): 27 s (324 k-points) and 49 s (625 k-points) on 16 vCPUs (AMD EPYC)."]}}